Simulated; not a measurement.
{"formula": "Ca2Rh5ZnB2", "space_group": "P4/mbm", "property": "electric field gradients and quadrupole couplings", "method": {"name": "r²SCAN", "program": "dft", "known_error": "In our tests on 74 crystals, 83 quadrupole couplings of various elements lay typically 10% from the measured ones, and within 25% four times in five, though small ones can be far off."}, "notes": ["The gradients are for atoms at rest. Vzz is the tensor's principal value of largest size. A coupling is the size of eQVzz/h, for the isotope's tabulated quadrupole moment Q (Stone, IAEA, INDC(NDS)-0833, 2021). A site's number counts its element's sites in the structure's order."], "caution": "Some of these results are doubtful; see the notes after them.", "values": {"sites": {"Ca": {"Vzz_1e21_V_per_m2": 5.26, "asymmetry": 0.4, "isotope": "43Ca", "quadrupole_coupling_size_MHz": 5.19, "highest_NQR_line_MHz": 1.09}, "Rh1": {"Vzz_1e21_V_per_m2": -7.4, "asymmetry": 0.21}, "Rh2": {"Vzz_1e21_V_per_m2": 3.17, "asymmetry": 0.19}, "Zn": {"Vzz_1e21_V_per_m2": 0.88, "asymmetry": 0.0, "isotope": "67Zn", "quadrupole_coupling_size_MHz": 2.6, "highest_NQR_line_MHz": 0.779}, "B": {"Vzz_1e21_V_per_m2": 0.28, "asymmetry": 0.42, "Vzz_axis": "at right angles to c", "isotope": "11B", "quadrupole_coupling_size_MHz": 0.27, "highest_NQR_line_MHz": 0.139}}}, "structure": {"cell": {"a": 9.634, "c": 2.981}, "sites": [["Ca", "4g", 0.1765, 0.6765, 0], ["Rh", "2c", 0, 0.5, 0.5], ["Rh", "8j", 0.0692, 0.2207, 0.5], ["Zn", "2a", 0, 0, 0], ["B", "4g", 0.3755, 0.8755, 0]], "relaxed_in": "r²SCAN", "starting_structure": "a calculated one from the Alexandria database"}, "ground_state": {"method": "r²SCAN", "program": "dft", "energy_above_hull_meV_per_atom": 13, "magnetic_order": "none"}, "notes_on_the_results": {"notes": ["By Löwdin's projections, B's p orbital along the axis of Vzz holds 0.82 electrons, and the two across it 0.84 each on average. These counts move charge from anions to cations, so they compare only between sites with like neighbours, and to about 0.03 electron. In our tests an imbalance of under 0.2 electron followed the gradient poorly.", "At Ca, Rh1, Rh2 and Zn, a coarser mesh of k-points may change the gradient by up to a quarter, or by 0.04 × 10²¹ V/m² where it is small."]}, "run_times": {"this_property": ["r²SCAN single point with electric field gradients, 2 runs (20 atoms): 18 s (324 k-points) and 29 s (700 k-points) on 16 vCPUs (Intel Xeon).", "r²SCAN single point (20 atoms, 324 k-points): 29 s on 16 vCPUs (Intel Xeon).", "Together these used 20 vCPU-minutes."]}}